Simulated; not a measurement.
{"material": "amorphous Co₆₄Ta₂₀Hf₁₆", "nominal_atomic_percent": {"Co": 64.0, "Hf": 16.0, "Ta": 20.0}, "how_its_cells_were_made": "The learned potential PET-OMat-S 1.0 cooled 4 melts of about 100 atoms (starting temperature 2200 to 2500 K) at 18 to 19 K/ps, with its pressure corrected to DFT's, to 45% of their starting temperature, and then to 300 K in a few ps. VASP, in r²SCAN at one k-point, with collinear spin from a ferromagnetic start, then relaxed each glass's atoms and volume at 0 K. So fast a quench leaves more disorder than a real glass has, and the composition may really crystallise or unmix.", "cell": "Number 2 of 4. One cell's values scatter about the glass's.", "atoms_in_the_cell": {"Co": 64, "Hf": 16, "Ta": 20}, "structure": {"method": "A learned potential's quench, relaxed in r²SCAN by VASP.", "cubic_cell_side_angstrom": 11.11, "positions_angstrom": {"Co": [[6.33, 4.64, 8.09], [2.7, 8.43, 1.03], [10.51, 9.49, 6.21], [5.61, 2.89, 10.59], [7.86, 5.57, 4.37], [2.53, 5.87, 1.46], [4.04, 6.0, 7.58], [7.8, 0.52, 4.15], [6.13, 6.95, 4.13], [10.2, 3.43, 8.43], [10.04, 4.22, 3.64], [1.47, 0.48, 9.17], [8.51, 5.49, 9.05], [5.41, 6.72, 9.35], [9.82, 2.52, 1.9], [0.06, 7.8, 4.57], [3.17, 2.03, 10.33], [1.36, 2.76, 8.5], [8.43, 4.66, 1.93], [5.46, 2.55, 3.59], [4.13, 4.39, 0.56], [6.49, 0.41, 2.12], [0.75, 1.36, 6.58], [8.87, 10.01, 10.11], [0.54, 7.19, 1.84], [1.51, 5.04, 8.24], [4.74, 8.68, 3.24], [2.2, 2.89, 1.42], [9.04, 2.05, 6.5], [7.34, 6.86, 1.71], [1.94, 4.32, 10.53], [8.94, 9.0, 7.99], [9.27, 8.61, 1.14], [4.21, 7.3, 5.43], [6.33, 9.36, 8.34], [1.05, 10.12, 4.61], [1.04, 5.47, 3.55], [8.73, 7.8, 5.43], [9.27, 6.22, 0.27], [5.01, 10.94, 6.89], [1.65, 8.31, 6.2], [2.6, 3.54, 6.43], [4.72, 8.86, 10.41], [9.17, 3.82, 10.85], [10.86, 5.22, 9.74], [0.68, 0.84, 2.09], [0.19, 9.3, 8.41], [2.83, 10.33, 2.92], [5.88, 8.98, 5.57], [9.64, 9.57, 3.91], [10.28, 5.79, 5.24], [6.77, 9.27, 1.06], [3.96, 6.02, 3.43], [3.47, 9.59, 5.23], [3.16, 1.55, 7.59], [1.66, 7.35, 8.28], [0.74, 2.97, 3.17], [4.29, 2.15, 5.67], [5.4, 1.72, 8.61], [11.04, 10.52, 10.87], [7.53, 0.31, 8.26], [8.97, 1.35, 10.55], [4.62, 10.18, 1.35], [2.22, 9.22, 9.76]], "Hf": [[7.58, 7.85, 10.23], [6.5, 0.16, 10.6], [10.13, 0.51, 8.27], [9.04, 0.04, 1.63], [0.29, 2.09, 10.85], [0.05, 7.84, 10.55], [3.91, 3.88, 8.76], [0.08, 4.77, 1.21], [2.29, 1.25, 4.44], [7.9, 3.0, 4.03], [5.26, 4.7, 5.64], [6.83, 7.09, 7.07], [10.33, 0.95, 4.43], [5.21, 0.05, 4.24], [2.06, 5.89, 5.84], [10.33, 6.75, 7.53]], "Ta": [[7.93, 10.25, 6.09], [2.06, 10.49, 7.08], [4.44, 1.82, 1.51], [9.52, 6.84, 2.93], [3.17, 3.85, 3.6], [7.76, 2.81, 9.03], [7.36, 9.02, 3.33], [2.38, 11.03, 0.49], [4.99, 7.21, 1.21], [5.93, 4.77, 2.57], [0.08, 3.59, 5.96], [6.71, 5.08, 10.84], [3.05, 6.64, 10.16], [6.54, 1.96, 6.45], [4.06, 8.43, 7.69], [7.34, 2.54, 1.07], [2.36, 7.86, 3.56], [0.39, 9.55, 2.18], [8.37, 4.51, 6.57], [3.99, 10.9, 9.21]]}}, "density": {"method": "The volume that VASP's r²SCAN gave after the learned potential's quench.", "known_error": "Against 31 measured amorphous metals it was 3% high on average, and its root-mean-square error in a change was 9%.", "g_per_cm3": 12.4}}